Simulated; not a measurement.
{"series": "Ru(C2H5)(CO)2* → Ru(C2H5)(CO)* + CO*, on the clean faces of conductors", "what_changes": "the face", "about": "These values are gathered from the members' own records, and the series may have further members that aren't given here. A pair of members is compared in the methods that have both. The methods disagree on it if two put it in opposite orders, each by more than any stated margin, and it's otherwise too close to tell if one is within that margin. Signs are counted likewise. A percentage is null where the mean size is within the margin. Agreement between methods doesn't show that they're right.", "quantities": [{"quantity": "the reaction's energy, in eV", "methods_and_checks": ["Plane-wave PAW DFT. rev-vdW-DF2 made the structures and vibrations, from starts that learned potentials proposed, and r²SCAN+rVV10, optB88-vdW and RPBE are single points on those structures. optB88-vdW is close kin to rev-vdW-DF2, so their agreement shows little, and RPBE has no dispersion, so it binds large fragments too weakly. A star marks what is adsorbed. Each fragment is alone in its cell on a clean face, where a film that grows is crowded and rough. Energies are electronic, with no zero-point energy unless they say so. Against 9 binding energies of H, O and small molecules on Ru, Rh and Ir, derived from measurements, the mean absolute error was 0.33 eV (29% of the mean size) in rev-vdW-DF2, 0.49 (43%) in r²SCAN+rVV10, 0.33 (29%) in optB88-vdW and 0.29 (25%) in RPBE. In rev-vdW-DF2, all of them were too strong. RPBE's error is mostly that of NH₃ and two alkanes, which it binds too weakly or not at all. In rev-vdW-DF2, 7 differences between them of over 0.2 eV (0.61 on average) were 25% off, and 100% had the right sign. So rev-vdW-DF2 missed our pass mark (0.2 eV and 25%, with differences under 50% off and 85% right in sign). Trends between faces are barely tested. No measured case had a halogen, a precursor or a large ligand, or was on Mo or a compound. In all 26 whole reactions that were checked against tabulated enthalpies (of metal halides, carbonyls and RuO₄), all four methods put the way from the gaseous precursor to the film too far uphill, by a mean 1.6 to 1.9 eV a molecule (47% to 57% of the mean size). Their spread doesn't show this error, and how it's shared among the steps is unknown."], "members": [{"member": "Ru(0001)", "rev-vdW-DF2": -0.03, "r²SCAN+rVV10": -0.09, "optB88-vdW": 0.0, "RPBE": -0.05}, {"member": "Ru(10-11)", "rev-vdW-DF2": -0.13, "r²SCAN+rVV10": -0.07, "optB88-vdW": -0.09, "RPBE": -0.21}, {"member": "Ru(10-15)", "rev-vdW-DF2": -0.21, "r²SCAN+rVV10": -0.26, "optB88-vdW": -0.11, "RPBE": -0.17}], "agreement": {"margin": 0.05, "all methods but RPBE": {"on_each_member's_sign": {"agree": 2, "disagree": 0, "too_close_to_tell": 1}, "on_each_pair's_order": {"agree": 1, "disagree": 0, "too_close_to_tell": 2}}, "all methods": {"on_each_member's_sign": {"agree": 2, "disagree": 0, "too_close_to_tell": 1}, "on_each_pair's_order": {"agree": 1, "disagree": 0, "too_close_to_tell": 2}}, "r²SCAN+rVV10 against rev-vdW-DF2": {"on_each_member's_sign": {"agree": 2, "disagree": 0, "too_close_to_tell": 1}, "on_each_pair's_order": {"agree": 2, "disagree": 0, "too_close_to_tell": 1}, "mean_difference": -0.0167, "mean_absolute_difference_as_percent_of_the_mean_size": 45.9, "mean_absolute_difference_in_changes_between_members_as_percent_of_their_mean_size": 66.7}, "optB88-vdW against rev-vdW-DF2": {"on_each_member's_sign": {"agree": 2, "disagree": 0, "too_close_to_tell": 1}, "on_each_pair's_order": {"agree": 2, "disagree": 0, "too_close_to_tell": 1}, "mean_difference": 0.0567, "mean_absolute_difference_as_percent_of_the_mean_size": 45.9, "mean_absolute_difference_in_changes_between_members_as_percent_of_their_mean_size": 38.9}, "RPBE against rev-vdW-DF2": {"on_each_member's_sign": {"agree": 2, "disagree": 0, "too_close_to_tell": 1}, "on_each_pair's_order": {"agree": 2, "disagree": 0, "too_close_to_tell": 1}, "mean_difference": -0.02, "mean_absolute_difference_as_percent_of_the_mean_size": 37.8, "mean_absolute_difference_in_changes_between_members_as_percent_of_their_mean_size": 66.7}}}, {"quantity": "the barrier, as the rise from the reactants to the highest of them, the top and the products, in eV", "methods_and_checks": ["Plane-wave PAW DFT. rev-vdW-DF2 made the structures and vibrations, from starts that learned potentials proposed, and r²SCAN+rVV10, optB88-vdW and RPBE are single points on those structures. optB88-vdW is close kin to rev-vdW-DF2, so their agreement shows little, and RPBE has no dispersion, so it binds large fragments too weakly. A star marks what is adsorbed. Each fragment is alone in its cell on a clean face, where a film that grows is crowded and rough. Energies are electronic, with no zero-point energy unless they say so. Against 15 barriers of small molecules on Ru, Rh, Ir and NiAl, derived from measurements (three are those of functionals that match molecular beams, one of them RPBE), the mean absolute error was 0.41 eV (46% of the mean size) in rev-vdW-DF2, 0.50 (55%) in r²SCAN+rVV10, 0.35 (39%) in optB88-vdW and 0.16 (18%) in RPBE. On average rev-vdW-DF2 put the 7 from the gas 0.56 eV (77%) too low, the 5 splittings on the surface 0.29 eV (31%) too low and the 3 recombinations 0.28 eV (22%) too high. In rev-vdW-DF2, 29 differences between them of over 0.2 eV (0.87 on average) were 58% off, and 86% had the right sign. So rev-vdW-DF2 missed our pass mark (0.2 eV and 25%, with differences under 50% off and 85% right in sign). RPBE met it. Trends between faces are barely tested. No measured case had a halogen, a precursor or a large ligand, or was on Mo or a silicide. In all 26 whole reactions that were checked against tabulated enthalpies (of metal halides, carbonyls and RuO₄), all four methods put the way from the gaseous precursor to the film too far uphill, by a mean 1.6 to 1.9 eV a molecule (47% to 57% of the mean size). Their spread doesn't show this error, and how it's shared among the steps is unknown."], "members": [{"member": "Ru(0001)", "rev-vdW-DF2": 0.18, "r²SCAN+rVV10": 0.13, "optB88-vdW": 0.22, "RPBE": 0.31}, {"member": "Ru(10-11)", "rev-vdW-DF2": 0.09, "r²SCAN+rVV10": 0.12, "optB88-vdW": 0.07, "RPBE": 0.01}, {"member": "Ru(10-15)", "rev-vdW-DF2": 0.06, "r²SCAN+rVV10": 0.08, "optB88-vdW": 0.02, "RPBE": 0.0}], "agreement": {"margin": 0.05, "all methods but RPBE": {"on_each_member's_sign": {"agree": 2, "disagree": 0, "too_close_to_tell": 1}, "on_each_pair's_order": {"agree": 0, "disagree": 0, "too_close_to_tell": 3}}, "all methods": {"on_each_member's_sign": {"agree": 1, "disagree": 0, "too_close_to_tell": 2}, "on_each_pair's_order": {"agree": 0, "disagree": 0, "too_close_to_tell": 3}}, "r²SCAN+rVV10 against rev-vdW-DF2": {"on_each_member's_sign": {"agree": 3, "disagree": 0}, "on_each_pair's_order": {"agree": 0, "disagree": 0, "too_close_to_tell": 3}, "mean_difference": 0.0, "mean_absolute_difference_as_percent_of_the_mean_size": 30.3, "mean_absolute_difference_in_changes_between_members_as_percent_of_their_mean_size": 66.7}, "optB88-vdW against rev-vdW-DF2": {"on_each_member's_sign": {"agree": 2, "disagree": 0, "too_close_to_tell": 1}, "on_each_pair's_order": {"agree": 2, "disagree": 0, "too_close_to_tell": 1}, "mean_difference": -0.00667, "mean_absolute_difference_as_percent_of_the_mean_size": 30.3, "mean_absolute_difference_in_changes_between_members_as_percent_of_their_mean_size": 66.7}, "RPBE against rev-vdW-DF2": {"on_each_member's_sign": {"agree": 1, "disagree": 0, "too_close_to_tell": 2}, "on_each_pair's_order": {"agree": 2, "disagree": 0, "too_close_to_tell": 1}, "mean_difference": -0.00333, "mean_absolute_difference_as_percent_of_the_mean_size": 81.8, "mean_absolute_difference_in_changes_between_members_as_percent_of_their_mean_size": 175.0}}}]}